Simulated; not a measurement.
{"material": "amorphous Ge₀.₇Ti₀.₃O₂ on 4H-SiC", "family": "amorphous insulators on GaN and silicon carbide", "design": {"channel": "4H-SiC", "host": "Ge", "guest": "Ti", "share": 0.3, "nitrogen": 0}, "what": "one periodic stack of amorphous Ge₀.₇Ti₀.₃O₂ and 4H-SiC(0001), with two interfaces", "formula": "Ti10C120Ge24H24O80Si120", "method": "Quenched from the melt with the learned potential PET-MAD, and partly relaxed in r²SCAN with the channel's inner planes held. The barriers use this stack's line-up, HSE06 edges for the channel, and dielectric-dependent PBE0 edges for the vibrating glass. The channel is two mirrored halves, whose backs are capped with hydrogen and face each other across a gap.", "check_against_measurements": {"summary": "Barriers for holes were compared with 18 photoemission values from three groups, mostly of simple oxides on GaN. A change of insulator within one group's values was 0.63 eV off, against 1.03 eV for predicting no change, but among the metal oxides alone it was hardly better than predicting no change. Barriers for electrons failed the same check (1.6 eV off, no better than no change), and oxynitrides, the interface's own dipole and the other properties are unchecked.", "properties": {"barrier for holes": {"bar": "missed, with an error in a change of 0.63 eV, where 0.5 was allowed and predicting no change gives 1.03", "least_change_taken_as_resolved": "0.65 eV"}}, "failed": {"barrier for electrons": "an error in a change of 1.63 eV, against a bar of 0.50 and 1.60 for predicting no change"}}, "known_limit": "Against 12 measured cases on GaN and SiC, ten of this method's conduction edges were within about 0.8 eV, as often high as low. MgO's was about 3 eV too low, and that of an oxide of Al and Ti 1.5 eV too high. So a change in the barrier for electrons between insulators was no better than predicting none.", "caveats": ["By our own rule, a cell is partly crystallised if its cations' strongest Bragg peak is over half a perfect crystal's. Glassy ones have 0.15 to 0.4 of it, and some lie between.", "The hybrid's gaps of these glasses can miss those of real films by about 2 eV either way. Silica's is 9.9 eV against a measured 8.9 (Afanas'ev and Stesmans, 2000), and MgO's barriers on GaN are 2.3 eV for holes and 0.1 for electrons, against a measured 1.2 and 2.8 (Supardan and colleagues, 2019)."], "quench_ps": 13.8, "partly_crystallised": false, "strongest_bragg_peak_of_the_cations": 0.288, "barriers_ev": {"electrons": 1.137, "holes": 2.534}, "r2scan_gap_at_one_k_point_ev": 1.557, "largest_force_left_ev_angstrom": 0.118, "structure_from_learned_potential": {"lattice_angstrom": [[9.228, 5.328, 0.0], [-9.228, 5.328, 0.0], [0.0, 0.0, 45.57]], "sites_fractional": [["Si", 0.9958, 0.5001, 0.6014], ["Si", 0.1682, 0.8364, 0.599], ["Si", 0.9953, 0.997, 0.6021], ["Si", 0.1667, 0.3428, 0.6022], ["Si", 0.334, 0.6695, 0.5999], ["Si", 0.3319, 0.1662, 0.6024], ["Si", 0.493, 0.4984, 0.6021], ["Si", 0.6628, 0.8381, 0.6006], ["Si", 0.4953, 0.0001, 0.6011], ["Si", 0.6653, 0.3401, 0.6026], ["Si", 0.8375, 0.6702, 0.6009], ["Si", 0.8335, 0.1689, 0.6016], ["C", 0.1642, 0.6659, 0.5876], ["C", 0.3334, 0.004, 0.5864], ["C", 0.1645, 0.1693, 0.59], ["C", 0.3333, 0.5029, 0.5866], ["C", 0.4976, 0.8365, 0.5862], ["C", 0.4977, 0.3343, 0.5885], ["C", 0.6652, 0.6676, 0.5896], ["C", 0.8323, 0.0018, 0.5875], ["C", 0.6649, 0.1704, 0.5893], ["C", 0.831, 0.5013, 0.5874], ["C", 0.0, 0.8355, 0.5865], ["C", 0.9983, 0.3354, 0.5875], ["Si", 0.166, 0.666, 0.546], ["Si", 0.3337, 0.0011, 0.5457], ["Si", 0.1662, 0.1671, 0.5472], ["Si", 0.3334, 0.5003, 0.5458], ["Si", 0.4996, 0.834, 0.5456], ["Si", 0.4996, 0.3333, 0.5466], ["Si", 0.666, 0.6665, 0.5468], ["Si", 0.8334, 0.0005, 0.5462], ["Si", 0.6663, 0.1676, 0.5468], ["Si", 0.8327, 0.4998, 0.5461], ["Si", 0.9998, 0.8338, 0.5457], ["Si", 0.9999, 0.3337, 0.5463], ["C", 0.1667, 0.5, 0.5324], ["C", 0.3333, 0.8333, 0.5324], ["C", 0.1667, 1.0, 0.5324], ["C", 0.3333, 0.3333, 0.5324], ["C", 0.5, 0.6667, 0.5324], ["C", 0.5, 0.1667, 0.5324], ["C", 0.6667, 0.5, 0.5324], ["C", 0.8333, 0.8333, 0.5324], ["C", 0.6667, 1.0, 0.5324], ["C", 0.8333, 0.3333, 0.5324], ["C", 0.0, 0.6667, 0.5324], ["C", 0.0, 0.1667, 0.5324], ["Si", 0.1667, 0.5, 0.4909], ["Si", 0.3333, 0.8333, 0.4909], ["Si", 0.1667, 1.0, 0.4909], ["Si", 0.3333, 0.3333, 0.4909], ["Si", 0.5, 0.6667, 0.4909], ["Si", 0.5, 0.1667, 0.4909], ["Si", 0.6667, 0.5, 0.4909], ["Si", 0.8333, 0.8333, 0.4909], ["Si", 0.6667, 1.0, 0.4909], ["Si", 0.8333, 0.3333, 0.4909], ["Si", 0.0, 0.6667, 0.4909], ["Si", 0.0, 0.1667, 0.4909], ["C", 0.1667, 0.6667, 0.477], ["C", 0.3333, 0.0, 0.477], ["C", 0.1667, 0.1667, 0.477], ["C", 0.3333, 0.5, 0.477], ["C", 0.5, 0.8333, 0.477], ["C", 0.5, 0.3333, 0.477], ["C", 0.6667, 0.6667, 0.477], ["C", 0.8333, 0.0, 0.477], ["C", 0.6667, 0.1667, 0.477], ["C", 0.8333, 0.5, 0.477], ["C", 0.0, 0.8333, 0.477], ["C", 0.0, 0.3333, 0.477], ["Si", 0.1667, 0.6667, 0.4356], ["Si", 0.3333, 0.0, 0.4356], ["Si", 0.1667, 0.1667, 0.4356], ["Si", 0.3333, 0.5, 0.4356], ["Si", 0.5, 0.8333, 0.4356], ["Si", 0.5, 0.3333, 0.4356], ["Si", 0.6667, 0.6667, 0.4356], ["Si", 0.8333, 0.0, 0.4356], ["Si", 0.6667, 0.1667, 0.4356], ["Si", 0.8333, 0.5, 0.4356], ["Si", 0.0, 0.8333, 0.4356], ["Si", 0.0, 0.3333, 0.4356], ["C", 1.0, 0.5, 0.4219], ["C", 0.1667, 0.8333, 0.4219], ["C", 0.0, 0.0, 0.4219], ["C", 0.1667, 0.3333, 0.4219], ["C", 0.3333, 0.6667, 0.4219], ["C", 0.3333, 0.1667, 0.4219], ["C", 0.5, 0.5, 0.4219], ["C", 0.6667, 0.8333, 0.4219], ["C", 0.5, 1.0, 0.4219], ["C", 0.6667, 0.3333, 0.4219], ["C", 0.8333, 0.6667, 0.4219], ["C", 0.8333, 0.1667, 0.4219], ["Si", 1.0, 0.5, 0.3804], ["Si", 0.1667, 0.8333, 0.3804], ["Si", 0.0, 0.0, 0.3804], ["Si", 0.1667, 0.3333, 0.3804], ["Si", 0.3333, 0.6667, 0.3804], ["Si", 0.3333, 0.1667, 0.3804], ["Si", 0.5, 0.5, 0.3804], ["Si", 0.6667, 0.8333, 0.3804], ["Si", 0.5, 1.0, 0.3804], ["Si", 0.6667, 0.3333, 0.3804], ["Si", 0.8333, 0.6667, 0.3804], ["Si", 0.8333, 0.1667, 0.3804], ["C", 0.1667, 0.6667, 0.3665], ["C", 0.3333, 0.0, 0.3665], ["C", 0.1667, 0.1667, 0.3665], ["C", 0.3333, 0.5, 0.3665], ["C", 0.5, 0.8333, 0.3665], ["C", 0.5, 0.3333, 0.3665], ["C", 0.6667, 0.6667, 0.3665], ["C", 0.8333, 0.0, 0.3665], ["C", 0.6667, 0.1667, 0.3665], ["C", 0.8333, 0.5, 0.3665], ["C", 0.0, 0.8333, 0.3665], ["C", 0.0, 0.3333, 0.3665], ["H", 0.1667, 0.6667, 0.343], ["H", 0.3333, 0.0, 0.343], ["H", 0.1667, 0.1667, 0.343], ["H", 0.3333, 0.5, 0.343], ["H", 0.5, 0.8333, 0.343], ["H", 0.5, 0.3333, 0.343], ["H", 0.6667, 0.6667, 0.343], ["H", 0.8333, 0.0, 0.343], ["H", 0.6667, 0.1667, 0.343], ["H", 0.8333, 0.5, 0.343], ["H", 0.0, 0.8333, 0.343], ["H", 0.0, 0.3333, 0.343], ["Si", 0.9983, 0.4997, 0.0004], ["Si", 0.1622, 0.8288, 0.9984], ["Si", 0.998, 0.0063, 0.9975], ["Si", 0.1716, 0.3364, 0.9993], ["Si", 0.3375, 0.6669, 0.998], ["Si", 0.333, 0.1664, 0.0009], ["Si", 0.4998, 0.4991, 0.0025], ["Si", 0.6669, 0.8348, 0.0014], ["Si", 0.4974, 0.0009, 0.9988], ["Si", 0.6668, 0.3346, 0.0008], ["Si", 0.8308, 0.6663, 0.0004], ["Si", 0.8328, 0.1709, 0.0007], ["C", 0.1684, 0.6659, 0.0127], ["C", 0.3294, 0.9968, 0.0129], ["C", 0.1655, 0.1669, 0.0134], ["C", 0.3345, 0.5019, 0.0142], ["C", 0.4995, 0.8352, 0.0132], ["C", 0.5003, 0.3327, 0.0147], ["C", 0.6666, 0.6672, 0.0149], ["C", 0.8333, 0.0034, 0.0134], ["C", 0.6642, 0.1667, 0.014], ["C", 0.8332, 0.5019, 0.0144], ["C", 0.9982, 0.8363, 0.0119], ["C", 0.0028, 0.3353, 0.0135], ["Si", 0.1674, 0.6666, 0.0546], ["Si", 0.3323, 0.9989, 0.0548], ["Si", 0.1659, 0.1663, 0.0549], ["Si", 0.3331, 0.5005, 0.0553], ["Si", 0.4995, 0.8337, 0.0549], ["Si", 0.5001, 0.333, 0.0557], ["Si", 0.6669, 0.6667, 0.0559], ["Si", 0.8337, 0.0008, 0.0551], ["Si", 0.6659, 0.1662, 0.0552], ["Si", 0.8333, 0.5005, 0.0555], ["Si", 0.9999, 0.8344, 0.0544], ["Si", 0.0009, 0.3338, 0.055], ["C", 0.1667, 0.5, 0.0689], ["C", 0.3333, 0.8333, 0.0689], ["C", 0.1667, 1.0, 0.0689], ["C", 0.3333, 0.3333, 0.0689], ["C", 0.5, 0.6667, 0.0689], ["C", 0.5, 0.1667, 0.0689], ["C", 0.6667, 0.5, 0.0689], ["C", 0.8333, 0.8333, 0.0689], ["C", 0.6667, 1.0, 0.0689], ["C", 0.8333, 0.3333, 0.0689], ["C", 0.0, 0.6667, 0.0689], ["C", 0.0, 0.1667, 0.0689], ["Si", 0.1667, 0.5, 0.1105], ["Si", 0.3333, 0.8333, 0.1105], ["Si", 0.1667, 1.0, 0.1105], ["Si", 0.3333, 0.3333, 0.1105], ["Si", 0.5, 0.6667, 0.1105], ["Si", 0.5, 0.1667, 0.1105], ["Si", 0.6667, 0.5, 0.1105], ["Si", 0.8333, 0.8333, 0.1105], ["Si", 0.6667, 1.0, 0.1105], ["Si", 0.8333, 0.3333, 0.1105], ["Si", 0.0, 0.6667, 0.1105], ["Si", 0.0, 0.1667, 0.1105], ["C", 0.1667, 0.6667, 0.1243], ["C", 0.3333, 0.0, 0.1243], ["C", 0.1667, 0.1667, 0.1243], ["C", 0.3333, 0.5, 0.1243], ["C", 0.5, 0.8333, 0.1243], ["C", 0.5, 0.3333, 0.1243], ["C", 0.6667, 0.6667, 0.1243], ["C", 0.8333, 0.0, 0.1243], ["C", 0.6667, 0.1667, 0.1243], ["C", 0.8333, 0.5, 0.1243], ["C", 0.0, 0.8333, 0.1243], ["C", 0.0, 0.3333, 0.1243], ["Si", 0.1667, 0.6667, 0.1658], ["Si", 0.3333, 0.0, 0.1658], ["Si", 0.1667, 0.1667, 0.1658], ["Si", 0.3333, 0.5, 0.1658], ["Si", 0.5, 0.8333, 0.1658], ["Si", 0.5, 0.3333, 0.1658], ["Si", 0.6667, 0.6667, 0.1658], ["Si", 0.8333, 0.0, 0.1658], ["Si", 0.6667, 0.1667, 0.1658], ["Si", 0.8333, 0.5, 0.1658], ["Si", 0.0, 0.8333, 0.1658], ["Si", 0.0, 0.3333, 0.1658], ["C", 1.0, 0.5, 0.1795], ["C", 0.1667, 0.8333, 0.1795], ["C", 0.0, 0.0, 0.1795], ["C", 0.1667, 0.3333, 0.1795], ["C", 0.3333, 0.6667, 0.1795], ["C", 0.3333, 0.1667, 0.1795], ["C", 0.5, 0.5, 0.1795], ["C", 0.6667, 0.8333, 0.1795], ["C", 0.5, 1.0, 0.1795], ["C", 0.6667, 0.3333, 0.1795], ["C", 0.8333, 0.6667, 0.1795], ["C", 0.8333, 0.1667, 0.1795], ["Si", 1.0, 0.5, 0.221], ["Si", 0.1667, 0.8333, 0.221], ["Si", 0.0, 0.0, 0.221], ["Si", 0.1667, 0.3333, 0.221], ["Si", 0.3333, 0.6667, 0.221], ["Si", 0.3333, 0.1667, 0.221], ["Si", 0.5, 0.5, 0.221], ["Si", 0.6667, 0.8333, 0.221], ["Si", 0.5, 1.0, 0.221], ["Si", 0.6667, 0.3333, 0.221], ["Si", 0.8333, 0.6667, 0.221], ["Si", 0.8333, 0.1667, 0.221], ["C", 0.1667, 0.6667, 0.2349], ["C", 0.3333, 0.0, 0.2349], ["C", 0.1667, 0.1667, 0.2349], ["C", 0.3333, 0.5, 0.2349], ["C", 0.5, 0.8333, 0.2349], ["C", 0.5, 0.3333, 0.2349], ["C", 0.6667, 0.6667, 0.2349], ["C", 0.8333, 0.0, 0.2349], ["C", 0.6667, 0.1667, 0.2349], ["C", 0.8333, 0.5, 0.2349], ["C", 0.0, 0.8333, 0.2349], ["C", 0.0, 0.3333, 0.2349], ["H", 0.1667, 0.6667, 0.2583], ["H", 0.3333, 0.0, 0.2583], ["H", 0.1667, 0.1667, 0.2583], ["H", 0.3333, 0.5, 0.2583], ["H", 0.5, 0.8333, 0.2583], ["H", 0.5, 0.3333, 0.2583], ["H", 0.6667, 0.6667, 0.2583], ["H", 0.8333, 0.0, 0.2583], ["H", 0.6667, 0.1667, 0.2583], ["H", 0.8333, 0.5, 0.2583], ["H", 0.0, 0.8333, 0.2583], ["H", 0.0, 0.3333, 0.2583], ["O", 0.4186, 0.0655, 0.7575], ["Ge", 0.7917, 0.2999, 0.9442], ["O", 0.8848, 0.4183, 0.9139], ["O", 0.401, 0.1593, 0.6916], ["Ti", 0.3205, 0.2994, 0.9409], ["O", 0.975, 0.4924, 0.9646], ["O", 0.5083, 0.5013, 0.9661], ["Ge", 0.6344, 0.1782, 0.8421], ["O", 0.671, 0.2269, 0.8049], ["O", 0.1089, 0.6835, 0.7283], ["O", 0.8691, 0.5125, 0.8126], ["O", 0.9785, 0.9721, 0.6376], ["Ge", 0.1657, 0.0844, 0.8382], ["O", 0.139, 0.7998, 0.9628], ["Ti", 0.4222, 0.6895, 0.9233], ["O", 0.3759, 0.7642, 0.7378], ["O", 0.8177, 0.702, 0.8588], ["Ge", 0.963, 0.8771, 0.7643], ["O", 0.1821, 0.166, 0.917], ["O", 0.9809, 0.4969, 0.6373], ["O", 0.4611, 0.366, 0.9125], ["O", 0.3833, 0.0673, 0.9057], ["Ge", 0.3278, 0.4096, 0.7583], ["Ti", 0.8069, 0.642, 0.8214], ["O", 0.9531, 0.2877, 0.7879], ["O", 0.8877, 0.9287, 0.9035], ["O", 0.8737, 0.7334, 0.7388], ["Ge", 0.293, 0.9661, 0.7846], ["O", 0.6684, 0.369, 0.6397], ["O", 0.8078, 0.3216, 0.6851], ["O", 0.4779, 0.9851, 0.6371], ["Ge", 0.1956, 0.5914, 0.8802], ["O", 0.1024, 0.9027, 0.6813], ["O", 0.341, 0.8513, 0.6841], ["O", 0.3017, 0.3613, 0.6822], ["O", 0.418, 0.317, 0.7446], ["Ti", 0.3316, 0.1373, 0.7321], ["O", 0.6727, 0.1698, 0.918], ["O", 0.5909, 0.4874, 0.6902], ["O", 0.4876, 0.5741, 0.7366], ["O", 0.1812, 0.8504, 0.6343], ["Ge", 0.9972, 0.0811, 0.9249], ["O", 0.954, 0.2111, 0.9129], ["O", 0.3113, 0.8239, 0.7988], ["O", 0.8875, 0.5968, 0.6889], ["O", 0.2287, 0.7349, 0.8571], ["O", 0.333, 0.562, 0.8929], ["Ge", 0.5079, 0.6532, 0.8062], ["Ge", 0.839, 0.4641, 0.6613], ["O", 0.2116, 0.2535, 0.7811], ["Ge", 0.6227, 0.6677, 0.701], ["O", 0.8417, 0.1749, 0.6368], ["Ge", 0.9449, 0.8278, 0.8828], ["Ge", 0.5263, 0.7515, 0.7476], ["O", 0.1734, 0.379, 0.6369], ["O", 0.4614, 0.4751, 0.6381], ["O", 0.1984, 0.3434, 0.9639], ["O", 0.4574, 0.7141, 0.8368], ["Ti", 0.4604, 0.3349, 0.6695], ["O", 0.4872, 0.9998, 0.9633], ["Ge", 0.6587, 0.6623, 0.95], ["Ge", 0.9347, 0.8247, 0.6621], ["O", 0.6619, 0.0162, 0.6832], ["Ge", 0.3119, 0.5206, 0.66], ["O", 0.9754, 0.1847, 0.6909], ["Ge", 0.2536, 0.696, 0.7086], ["Ge", 0.824, 0.1734, 0.6747], ["O", 0.3435, 0.1601, 0.6386], ["Ge", 0.4991, 0.027, 0.925], ["Ti", 0.4193, 0.2308, 0.8846], ["O", 0.3532, 0.5352, 0.7864], ["O", 0.8633, 0.6712, 0.6368], ["O", 0.5921, 0.8071, 0.783], ["O", 0.195, 0.5447, 0.6857], ["O", 0.3549, 0.665, 0.9624], ["O", 0.1826, 0.654, 0.916], ["O", 0.8338, 0.1854, 0.9651], ["O", 0.6479, 0.8546, 0.6356], ["O", 0.9878, 0.0193, 0.9617], ["Ge", 0.1441, 0.2668, 0.7069], ["O", 0.9194, 0.7975, 0.7992], ["O", 0.2819, 0.0597, 0.8147], ["Ti", 0.8364, 0.3682, 0.7874], ["O", 0.5, 0.9975, 0.8464], ["O", 0.159, 0.1231, 0.7201], ["O", 0.7906, 0.1968, 0.8593], ["O", 0.3496, 0.6752, 0.6357], ["O", 0.8134, 0.6584, 0.9634], ["Ti", 0.5274, 0.8687, 0.6619], ["O", 0.0224, 0.1024, 0.8242], ["O", 0.6736, 0.337, 0.9648], ["O", 0.4802, 0.8673, 0.9103], ["O", 0.6187, 0.5793, 0.8119], ["O", 0.5778, 0.2818, 0.8614], ["O", 0.8412, 0.4522, 0.7508], ["O", 0.6708, 0.8256, 0.7233], ["O", 0.5864, 0.6687, 0.9171], ["O", 0.971, 0.7245, 0.909], ["O", 0.7799, 0.7855, 0.6801], ["Ge", 0.0285, 0.1744, 0.7888], ["O", 0.0496, 0.4345, 0.8667], ["Ti", 0.0381, 0.6527, 0.936], ["Ti", 0.2803, 0.9715, 0.6646], ["Ge", 0.922, 0.6031, 0.7276], ["O", 0.2876, 0.2306, 0.8591], ["O", 0.6696, 0.82, 0.9657], ["O", 0.151, 0.9397, 0.7597], ["O", 0.0981, 0.9359, 0.8621], ["Ge", 0.9049, 0.302, 0.8873], ["O", 0.4785, 0.6739, 0.6801], ["Ge", 0.379, 0.8251, 0.8341], ["O", 0.1853, 0.3941, 0.7347], ["O", 0.3448, 0.1804, 0.9654], ["O", 0.9298, 0.0222, 0.7649]]}, "structure_after_r2scan": {"lattice_angstrom": [[9.228, 5.328, 0.0], [-9.228, 5.328, 0.0], [0.0, 0.0, 45.57]], "sites_fractional": [["Si", 0.9968, 0.4972, 0.6017], ["Si", 0.1691, 0.834, 0.5988], ["Si", 0.9989, 0.9967, 0.6013], ["Si", 0.1675, 0.3389, 0.602], ["Si", 0.3351, 0.666, 0.6002], ["Si", 0.3342, 0.1642, 0.6023], ["Si", 0.4941, 0.4956, 0.6022], ["Si", 0.665, 0.8351, 0.6002], ["Si", 0.4966, 0.9968, 0.6013], ["Si", 0.6679, 0.337, 0.6028], ["Si", 0.8393, 0.6686, 0.6009], ["Si", 0.8348, 0.1649, 0.6015], ["C", 0.1655, 0.6634, 0.5879], ["C", 0.335, 0.0017, 0.5865], ["C", 0.1672, 0.1679, 0.5896], ["C", 0.334, 0.5001, 0.5866], ["C", 0.4987, 0.8337, 0.5864], ["C", 0.5003, 0.3325, 0.5888], ["C", 0.6663, 0.6649, 0.5896], ["C", 0.8341, 0.9995, 0.5872], ["C", 0.6663, 0.1674, 0.5896], ["C", 0.8324, 0.4994, 0.5876], ["C", 0.0015, 0.8338, 0.5863], ["C", 0.999, 0.3326, 0.5877], ["Si", 0.1661, 0.6654, 0.5461], ["Si", 0.334, 0.0008, 0.5457], ["Si", 0.1668, 0.167, 0.547], ["Si", 0.3335, 0.4999, 0.5459], ["Si", 0.4995, 0.8335, 0.5456], ["Si", 0.5001, 0.3331, 0.5466], ["Si", 0.6662, 0.6659, 0.5468], ["Si", 0.8337, 0.0001, 0.5461], ["Si", 0.6664, 0.167, 0.5469], ["Si", 0.8329, 0.4995, 0.5462], ["Si", 1.0, 0.8334, 0.5456], ["Si", 0.9999, 0.3332, 0.5463], ["C", 0.1667, 0.5, 0.5324], ["C", 0.3333, 0.8333, 0.5324], ["C", 0.1667, 1.0, 0.5324], ["C", 0.3333, 0.3333, 0.5324], ["C", 0.5, 0.6667, 0.5324], ["C", 0.5, 0.1667, 0.5324], ["C", 0.6667, 0.5, 0.5324], ["C", 0.8333, 0.8333, 0.5324], ["C", 0.6667, 1.0, 0.5324], ["C", 0.8333, 0.3333, 0.5324], ["C", 0.0, 0.6667, 0.5324], ["C", 0.0, 0.1667, 0.5324], ["Si", 0.1667, 0.5, 0.4909], ["Si", 0.3333, 0.8333, 0.4909], ["Si", 0.1667, 1.0, 0.4909], ["Si", 0.3333, 0.3333, 0.4909], ["Si", 0.5, 0.6667, 0.4909], ["Si", 0.5, 0.1667, 0.4909], ["Si", 0.6667, 0.5, 0.4909], ["Si", 0.8333, 0.8333, 0.4909], ["Si", 0.6667, 1.0, 0.4909], ["Si", 0.8333, 0.3333, 0.4909], ["Si", 0.0, 0.6667, 0.4909], ["Si", 0.0, 0.1667, 0.4909], ["C", 0.1667, 0.6667, 0.477], ["C", 0.3333, 0.0, 0.477], ["C", 0.1667, 0.1667, 0.477], ["C", 0.3333, 0.5, 0.477], ["C", 0.5, 0.8333, 0.477], ["C", 0.5, 0.3333, 0.477], ["C", 0.6667, 0.6667, 0.477], ["C", 0.8333, 0.0, 0.477], ["C", 0.6667, 0.1667, 0.477], ["C", 0.8333, 0.5, 0.477], ["C", 0.0, 0.8333, 0.477], ["C", 0.0, 0.3333, 0.477], ["Si", 0.1667, 0.6667, 0.4356], ["Si", 0.3333, 0.0, 0.4356], ["Si", 0.1667, 0.1667, 0.4356], ["Si", 0.3333, 0.5, 0.4356], ["Si", 0.5, 0.8333, 0.4356], ["Si", 0.5, 0.3333, 0.4356], ["Si", 0.6667, 0.6667, 0.4356], ["Si", 0.8333, 0.0, 0.4356], ["Si", 0.6667, 0.1667, 0.4356], ["Si", 0.8333, 0.5, 0.4356], ["Si", 0.0, 0.8333, 0.4356], ["Si", 0.0, 0.3333, 0.4356], ["C", 1.0, 0.5, 0.4219], ["C", 0.1667, 0.8333, 0.4219], ["C", 0.0, 0.0, 0.4219], ["C", 0.1667, 0.3333, 0.4219], ["C", 0.3333, 0.6667, 0.4219], ["C", 0.3333, 0.1667, 0.4219], ["C", 0.5, 0.5, 0.4219], ["C", 0.6667, 0.8333, 0.4219], ["C", 0.5, 1.0, 0.4219], ["C", 0.6667, 0.3333, 0.4219], ["C", 0.8333, 0.6667, 0.4219], ["C", 0.8333, 0.1667, 0.4219], ["Si", 1.0, 0.5, 0.3804], ["Si", 0.1667, 0.8333, 0.3804], ["Si", 0.0, 0.0, 0.3804], ["Si", 0.1667, 0.3333, 0.3804], ["Si", 0.3333, 0.6667, 0.3804], ["Si", 0.3333, 0.1667, 0.3804], ["Si", 0.5, 0.5, 0.3804], ["Si", 0.6667, 0.8333, 0.3804], ["Si", 0.5, 1.0, 0.3804], ["Si", 0.6667, 0.3333, 0.3804], ["Si", 0.8333, 0.6667, 0.3804], ["Si", 0.8333, 0.1667, 0.3804], ["C", 0.1667, 0.6667, 0.3665], ["C", 0.3333, 0.0, 0.3665], ["C", 0.1667, 0.1667, 0.3665], ["C", 0.3333, 0.5, 0.3665], ["C", 0.5, 0.8333, 0.3665], ["C", 0.5, 0.3333, 0.3665], ["C", 0.6667, 0.6667, 0.3665], ["C", 0.8333, 0.0, 0.3665], ["C", 0.6667, 0.1667, 0.3665], ["C", 0.8333, 0.5, 0.3665], ["C", 0.0, 0.8333, 0.3665], ["C", 0.0, 0.3333, 0.3665], ["H", 0.1667, 0.6667, 0.343], ["H", 0.3333, 0.0, 0.343], ["H", 0.1667, 0.1667, 0.343], ["H", 0.3333, 0.5, 0.343], ["H", 0.5, 0.8333, 0.343], ["H", 0.5, 0.3333, 0.343], ["H", 0.6667, 0.6667, 0.343], ["H", 0.8333, 0.0, 0.343], ["H", 0.6667, 0.1667, 0.343], ["H", 0.8333, 0.5, 0.343], ["H", 0.0, 0.8333, 0.343], ["H", 0.0, 0.3333, 0.343], ["Si", 0.9991, 0.4996, 0.0005], ["Si", 0.1629, 0.8294, 0.9989], ["Si", 0.9973, 0.0034, 0.9975], ["Si", 0.1716, 0.3349, 0.9991], ["Si", 0.3367, 0.6664, 0.9987], ["Si", 0.3331, 0.166, 0.0008], ["Si", 0.5, 0.4986, 0.0019], ["Si", 0.6653, 0.8316, 0.0008], ["Si", 0.4971, 0.9994, 0.9994], ["Si", 0.6675, 0.3335, 0.0007], ["Si", 0.8329, 0.6649, 0.0021], ["Si", 0.8319, 0.1692, 0.0006], ["C", 0.1683, 0.6659, 0.013], ["C", 0.33, 0.9972, 0.0131], ["C", 0.1649, 0.1653, 0.0132], ["C", 0.3346, 0.5008, 0.014], ["C", 0.5001, 0.8343, 0.0133], ["C", 0.5006, 0.3326, 0.0143], ["C", 0.6667, 0.666, 0.0149], ["C", 0.832, 0.0008, 0.0129], ["C", 0.664, 0.1656, 0.0141], ["C", 0.8335, 0.4997, 0.0149], ["C", 0.999, 0.8359, 0.0126], ["C", 0.0027, 0.334, 0.0132], ["Si", 0.1673, 0.6665, 0.0547], ["Si", 0.3323, 0.999, 0.0548], ["Si", 0.1656, 0.1659, 0.0548], ["Si", 0.3331, 0.5001, 0.0552], ["Si", 0.4998, 0.8336, 0.0549], ["Si", 0.5003, 0.3331, 0.0555], ["Si", 0.6665, 0.6664, 0.0559], ["Si", 0.8333, 0.0002, 0.0548], ["Si", 0.6658, 0.1661, 0.0552], ["Si", 0.8333, 0.4997, 0.0557], ["Si", 0.0003, 0.8346, 0.0547], ["Si", 0.0011, 0.3336, 0.0549], ["C", 0.1667, 0.5, 0.0689], ["C", 0.3333, 0.8333, 0.0689], ["C", 0.1667, 1.0, 0.0689], ["C", 0.3333, 0.3333, 0.0689], ["C", 0.5, 0.6667, 0.0689], ["C", 0.5, 0.1667, 0.0689], ["C", 0.6667, 0.5, 0.0689], ["C", 0.8333, 0.8333, 0.0689], ["C", 0.6667, 1.0, 0.0689], ["C", 0.8333, 0.3333, 0.0689], ["C", 0.0, 0.6667, 0.0689], ["C", 0.0, 0.1667, 0.0689], ["Si", 0.1667, 0.5, 0.1105], ["Si", 0.3333, 0.8333, 0.1105], ["Si", 0.1667, 1.0, 0.1105], ["Si", 0.3333, 0.3333, 0.1105], ["Si", 0.5, 0.6667, 0.1105], ["Si", 0.5, 0.1667, 0.1105], ["Si", 0.6667, 0.5, 0.1105], ["Si", 0.8333, 0.8333, 0.1105], ["Si", 0.6667, 1.0, 0.1105], ["Si", 0.8333, 0.3333, 0.1105], ["Si", 0.0, 0.6667, 0.1105], ["Si", 0.0, 0.1667, 0.1105], ["C", 0.1667, 0.6667, 0.1243], ["C", 0.3333, 0.0, 0.1243], ["C", 0.1667, 0.1667, 0.1243], ["C", 0.3333, 0.5, 0.1243], ["C", 0.5, 0.8333, 0.1243], ["C", 0.5, 0.3333, 0.1243], ["C", 0.6667, 0.6667, 0.1243], ["C", 0.8333, 0.0, 0.1243], ["C", 0.6667, 0.1667, 0.1243], ["C", 0.8333, 0.5, 0.1243], ["C", 0.0, 0.8333, 0.1243], ["C", 0.0, 0.3333, 0.1243], ["Si", 0.1667, 0.6667, 0.1658], ["Si", 0.3333, 0.0, 0.1658], ["Si", 0.1667, 0.1667, 0.1658], ["Si", 0.3333, 0.5, 0.1658], ["Si", 0.5, 0.8333, 0.1658], ["Si", 0.5, 0.3333, 0.1658], ["Si", 0.6667, 0.6667, 0.1658], ["Si", 0.8333, 0.0, 0.1658], ["Si", 0.6667, 0.1667, 0.1658], ["Si", 0.8333, 0.5, 0.1658], ["Si", 0.0, 0.8333, 0.1658], ["Si", 0.0, 0.3333, 0.1658], ["C", 1.0, 0.5, 0.1795], ["C", 0.1667, 0.8333, 0.1795], ["C", 0.0, 0.0, 0.1795], ["C", 0.1667, 0.3333, 0.1795], ["C", 0.3333, 0.6667, 0.1795], ["C", 0.3333, 0.1667, 0.1795], ["C", 0.5, 0.5, 0.1795], ["C", 0.6667, 0.8333, 0.1795], ["C", 0.5, 1.0, 0.1795], ["C", 0.6667, 0.3333, 0.1795], ["C", 0.8333, 0.6667, 0.1795], ["C", 0.8333, 0.1667, 0.1795], ["Si", 1.0, 0.5, 0.221], ["Si", 0.1667, 0.8333, 0.221], ["Si", 0.0, 0.0, 0.221], ["Si", 0.1667, 0.3333, 0.221], ["Si", 0.3333, 0.6667, 0.221], ["Si", 0.3333, 0.1667, 0.221], ["Si", 0.5, 0.5, 0.221], ["Si", 0.6667, 0.8333, 0.221], ["Si", 0.5, 1.0, 0.221], ["Si", 0.6667, 0.3333, 0.221], ["Si", 0.8333, 0.6667, 0.221], ["Si", 0.8333, 0.1667, 0.221], ["C", 0.1667, 0.6667, 0.2349], ["C", 0.3333, 0.0, 0.2349], ["C", 0.1667, 0.1667, 0.2349], ["C", 0.3333, 0.5, 0.2349], ["C", 0.5, 0.8333, 0.2349], ["C", 0.5, 0.3333, 0.2349], ["C", 0.6667, 0.6667, 0.2349], ["C", 0.8333, 0.0, 0.2349], ["C", 0.6667, 0.1667, 0.2349], ["C", 0.8333, 0.5, 0.2349], ["C", 0.0, 0.8333, 0.2349], ["C", 0.0, 0.3333, 0.2349], ["H", 0.1667, 0.6667, 0.2583], ["H", 0.3333, 0.0, 0.2583], ["H", 0.1667, 0.1667, 0.2583], ["H", 0.3333, 0.5, 0.2583], ["H", 0.5, 0.8333, 0.2583], ["H", 0.5, 0.3333, 0.2583], ["H", 0.6667, 0.6667, 0.2583], ["H", 0.8333, 0.0, 0.2583], ["H", 0.6667, 0.1667, 0.2583], ["H", 0.8333, 0.5, 0.2583], ["H", 0.0, 0.8333, 0.2583], ["H", 0.0, 0.3333, 0.2583], ["O", 0.4284, 0.0476, 0.7589], ["Ge", 0.7824, 0.2877, 0.9432], ["O", 0.8821, 0.4058, 0.9137], ["O", 0.411, 0.1496, 0.6915], ["Ti", 0.3201, 0.2969, 0.9404], ["O", 0.9804, 0.4966, 0.9647], ["O", 0.5112, 0.5032, 0.9651], ["Ge", 0.6412, 0.1593, 0.8429], ["O", 0.6683, 0.1971, 0.8051], ["O", 0.1147, 0.6517, 0.7296], ["O", 0.8733, 0.4762, 0.8146], ["O", 0.9909, 0.9782, 0.6369], ["Ge", 0.1657, 0.0467, 0.8397], ["O", 0.1419, 0.8062, 0.9633], ["Ti", 0.4509, 0.6908, 0.9278], ["O", 0.3991, 0.7681, 0.7349], ["O", 0.8184, 0.6799, 0.8585], ["Ge", 0.9729, 0.8434, 0.7657], ["O", 0.1817, 0.1597, 0.9171], ["O", 0.9821, 0.4893, 0.6377], ["O", 0.4604, 0.3532, 0.9117], ["O", 0.374, 0.049, 0.906], ["Ge", 0.3111, 0.3755, 0.7618], ["Ti", 0.814, 0.6107, 0.8222], ["O", 0.9466, 0.2444, 0.7902], ["O", 0.892, 0.9291, 0.9006], ["O", 0.8839, 0.7023, 0.7403], ["Ge", 0.3051, 0.9412, 0.7857], ["O", 0.6728, 0.3592, 0.6403], ["O", 0.8139, 0.2969, 0.6858], ["O", 0.4777, 0.9769, 0.6376], ["Ge", 0.2063, 0.5881, 0.8838], ["O", 0.1128, 0.8964, 0.681], ["O", 0.3414, 0.8366, 0.6834], ["O", 0.3015, 0.3398, 0.6826], ["O", 0.4146, 0.2917, 0.7477], ["Ti", 0.3404, 0.1188, 0.7337], ["O", 0.6613, 0.1589, 0.9177], ["O", 0.5964, 0.4781, 0.6898], ["O", 0.4362, 0.5284, 0.7392], ["O", 0.181, 0.8461, 0.634], ["Ge", 0.9968, 0.0714, 0.9246], ["O", 0.9489, 0.1994, 0.9144], ["O", 0.3364, 0.8053, 0.7991], ["O", 0.8861, 0.5692, 0.6902], ["O", 0.251, 0.7189, 0.8571], ["O", 0.332, 0.5541, 0.9016], ["Ge", 0.5088, 0.6163, 0.8076], ["Ge", 0.8403, 0.439, 0.6626], ["O", 0.2026, 0.209, 0.7823], ["Ge", 0.6452, 0.6622, 0.6957], ["O", 0.8411, 0.1641, 0.6369], ["Ge", 0.9363, 0.8082, 0.8835], ["Ge", 0.5164, 0.7104, 0.7476], ["O", 0.1747, 0.3701, 0.6371], ["O", 0.4613, 0.469, 0.6383], ["O", 0.1993, 0.3402, 0.9637], ["O", 0.4809, 0.6947, 0.8385], ["Ti", 0.4587, 0.3174, 0.6701], ["O", 0.4853, 0.9954, 0.9639], ["Ge", 0.674, 0.6568, 0.9496], ["Ge", 0.9529, 0.8297, 0.6598], ["O", 0.6664, 0.9931, 0.6842], ["Ge", 0.3188, 0.5072, 0.6593], ["O", 0.9808, 0.1532, 0.6892], ["Ge", 0.2628, 0.6831, 0.7087], ["Ge", 0.8294, 0.1488, 0.6748], ["O", 0.3494, 0.1563, 0.6387], ["Ge", 0.4916, 0.0135, 0.9257], ["Ti", 0.4204, 0.2145, 0.8848], ["O", 0.343, 0.4805, 0.7944], ["O", 0.8678, 0.6728, 0.6367], ["O", 0.5804, 0.764, 0.7829], ["O", 0.2094, 0.5299, 0.6868], ["O", 0.3519, 0.6654, 0.9631], ["O", 0.1649, 0.6636, 0.9138], ["O", 0.8293, 0.1807, 0.9649], ["O", 0.6528, 0.8488, 0.6354], ["O", 0.9833, 0.0084, 0.9614], ["Ge", 0.1439, 0.237, 0.7079], ["O", 0.9386, 0.7627, 0.8005], ["O", 0.2852, 0.0209, 0.8173], ["Ti", 0.8384, 0.3347, 0.7887], ["O", 0.5228, 0.9752, 0.8484], ["O", 0.1657, 0.0959, 0.7205], ["O", 0.8066, 0.1974, 0.8589], ["O", 0.3531, 0.6669, 0.6362], ["O", 0.8224, 0.6553, 0.9653], ["Ti", 0.5282, 0.8549, 0.6615], ["O", 0.0171, 0.0555, 0.8257], ["O", 0.6754, 0.3361, 0.9646], ["O", 0.4831, 0.8563, 0.9121], ["O", 0.6311, 0.5533, 0.8105], ["O", 0.5769, 0.2588, 0.8612], ["O", 0.8468, 0.4197, 0.7517], ["O", 0.6721, 0.7697, 0.7265], ["O", 0.6102, 0.6666, 0.916], ["O", 0.9318, 0.7047, 0.9133], ["O", 0.8061, 0.7971, 0.6806], ["Ge", 0.0205, 0.1304, 0.7907], ["O", 0.0694, 0.4272, 0.8693], ["Ti", 0.0328, 0.6553, 0.938], ["Ti", 0.2903, 0.9635, 0.6641], ["Ge", 0.9266, 0.5703, 0.7285], ["O", 0.2841, 0.2014, 0.8591], ["O", 0.6601, 0.8058, 0.9648], ["O", 0.1622, 0.9143, 0.7609], ["O", 0.1002, 0.9031, 0.865], ["Ge", 0.9157, 0.2978, 0.8879], ["O", 0.4918, 0.6658, 0.6791], ["Ge", 0.4025, 0.8054, 0.8346], ["O", 0.1594, 0.3441, 0.7377], ["O", 0.3439, 0.1788, 0.9651], ["O", 0.9261, 0.9789, 0.7666]]}, "definitions": "The barrier for holes is the channel's valence edge less the insulator's, and that for electrons is the insulator's conduction edge less the channel's. By our own rule, the glass's valence edge passes over one filled level for every 20 anions, which in oxides usually puts it 0.2 to 0.7 eV under the highest, and with nitrogen can put it further. Its conduction edge passes over up to as many empty levels that are spread over fewer than ten atoms.", "run_times": ["r²SCAN and HSE06 on the channel's crystal (8 atoms): 8 s on 16 vCPUs (Intel Xeon).", "melt, quench and vibrations of the glass with PET-MAD, 6 runs (111 atoms): 2,378 to 5,101 s each on 4 vCPUs (AMD EPYC).", "r²SCAN relaxation of the glass in the DFT code, 6 runs (111 atoms): 291 to 815 s each on 16 vCPUs (Intel Xeon).", "levels of the glass in the DFT code, once with HSE06 and twice with dielectric-dependent PBE0, 6 runs (111 atoms): 622 to 1,038 s each on 16 vCPUs (Intel Xeon).", "melt and quench of the insulator on the channel with PET-MAD, 10 runs (282 atoms): 1,176 to 2,653 s each on 16 vCPUs (AMD EPYC).", "r²SCAN relaxation of the stack in the DFT code, 10 runs (378 atoms): 269 to 548 s each on 16 vCPUs (Intel Xeon)."]}